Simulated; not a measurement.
{"step": "SiH3N(CH3)2* → SiH2N(CH3)2* + H*", "covered_by": "Pt*, 28 in the cell, or 17.7 a nm²", "face": "PtSi(011)", "about": "Part of a network of reactions for the thermal atomic layer deposition of PtSi on itself. The slab was cut from the crystal at rev-vdW-DF2's lattice (a = 5.657, b = 3.626, c = 5.967 Å), and is 8.2 Å thick, with its lowest 50% of atoms held and Si outermost. In rev-vdW-DF2 it had the lowest surface energy of 37 endings of 9 low-index faces that aren't polar, each in its smallest cell, at chemical potentials midway between those of the film's equilibria with its two neighbouring solids. In rev-vdW-DF2's tests of this slab with Cl, CO and an adatom, a finer k-mesh than the energies' moved an energy of adsorption by up to 0.02 eV (1.4%), and more held layers by 0.11 eV (9.7%), where the percentages are of those energies' mean size.", "method": "Plane-wave PAW DFT in our DFT code. rev-vdW-DF2 made the structures and vibrations, from starts that learned potentials proposed, and r²SCAN+rVV10, optB88-vdW and RPBE are single points on those structures. optB88-vdW is close kin to rev-vdW-DF2, so their agreement shows little. RPBE has no dispersion, so it binds large fragments too weakly, to the slab and to each other. A star marks what is adsorbed. Energies are electronic, with no zero-point energy unless they say so. PET-MAD ran with D3 dispersion. The slab is Pt48Si48, with its lowest 48 atoms held, in a cell of 1.58 nm² by 27.5 Å, with a dipole correction. Its k-mesh is 2×2 shifted for structures and 2×2 shifted for energies, which are extrapolated from a Gaussian smearing of 0.2 eV. Each energy had a search for lower electronic states. rev-vdW-DF2's also tested for a magnet, and the other methods have spin only where it found one. In a bond or a structure the slab's atoms are marked (s) and the layer's (l), and z is from the slab's highest atom under the layer alone. Atoms count as bonded within 1.22 times the sum of their covalent radii plus 0.1 Å, and hollows of different stacking aren't told apart. Wavenumbers are with the slab held still, so by the reduced mass the stretch of a bond to one of its atoms is too low, by up to about half where that atom is much the lighter. The layer is held still too, so the stretch of a heavy atom's bond to one of its light atoms can be several times too low. The layer serves as the surface. Its atoms stay near their places in the lowest arrangement found in which all touch the slab, and none of the slab's moves by over about 1.8 Å. Each energy is taken against that layer alone. Whatever the equation names is added to the whole layer. Whether such a layer would form, or last at a process's temperature, isn't tested here. Each reactant and product is at its lowest found, in a cell of its own with the whole layer. But SiH3N(CH3)2* was sought by landing the free molecule, so a lower form may lie behind a barrier. A path may pass through such a form, and the values still count from the given one.", "the_layer_alone_in_rev-vdW-DF2": {"copies_by_their_bonds": {"Pt to 1 Si": 14, "Pt to 1 Pt and 2 Si": 4, "Pt to 2 Pt and 1 Si": 4, "Pt to 1 Pt and 1 Si": 4, "Pt to 3 Pt and 2 Si": 2}, "contacts_of_bonding_length_between_copies": {"Pt–Pt": 84}, "it_rebuilds_the_face": "It moves atoms of the slab by up to about 1.1 Å."}, "search": "The learned potential PET-MAD began 18 scans and 40 guesses with the bonds half made, and refined the lowest. DFT tried 2 of its lowest paths, and a lower one may exist. Moves between sites are taken to be faster than the step.", "known_errors": ["Against 15 barriers of small molecules on Ru, Rh, Ir and NiAl, derived from measurements (three are those of functionals that match molecular beams, one of them RPBE), the mean absolute error was 0.41 eV (46% of the mean size) in rev-vdW-DF2, 0.50 (55%) in r²SCAN+rVV10, 0.35 (39%) in optB88-vdW and 0.16 (18%) in RPBE. On average rev-vdW-DF2 put the 7 from the gas 0.56 eV (77%) too low, the 5 splittings on the surface 0.29 eV (31%) too low and the 3 recombinations 0.28 eV (22%) too high. In rev-vdW-DF2, 29 differences between them of over 0.2 eV (0.87 on average) were 58% off, and 86% had the right sign. So rev-vdW-DF2 missed our pass mark (0.2 eV and 25%, with differences under 50% off and 85% right in sign). RPBE met it. Trends between faces are barely tested. No measured case had a halogen, a precursor or a large ligand, or was on Mo or a silicide.", "That check is of clean faces. Among spectators only two values were checked, water's binding among O on Ru and CO's barrier to burning among O on Rh (with 0.44 of a layer, against the measured 0.5), and the mean absolute error was 0.18 eV (20% of the mean size) in rev-vdW-DF2, 0.33 (37%) in r²SCAN+rVV10, 0.18 (21%) in optB88-vdW and 0.27 (30%) in RPBE. These are too few for a pass.", "A lower arrangement may exist. A fragment that is no step's reactant has seldom had such a start.", "Of 161 random states and tops on covered faces, a search twice as long from another seed found one lower by over 0.1 eV for 29 (18%), by 1.12 eV at most, and only a higher one for 25. It found one for 1 of the 2 that had none.", "In 14 random cases with no spin in the narrower cells, VASP's r²SCAN+rVV10 gave the saddles' heights over their two ends within 0.008 eV of this program's on average (1.0% of their mean size), and 0.04 eV at worst."], "outcome": "The top is a saddle that was converged on DFT's forces, with a negative curvature along its mode. DFT relaxations from its two sides gave the structures before and after it. Those could stop at 0.05 eV/Å, so either may be a shelf and no true minimum.", "top_above_the_reactants_eV": {"covered": {"rev-vdW-DF2": 0.01, "r²SCAN+rVV10": 0.01, "optB88-vdW": 0.03, "RPBE": 0.0, "range": "0.03 eV, of values near zero (0.02 eV without RPBE)"}, "clean": {"rev-vdW-DF2": 0.34, "r²SCAN+rVV10": 0.34, "optB88-vdW": 0.42, "RPBE": 0.47}}, "top_above_the_free_molecule_eV": {"covered": {"rev-vdW-DF2": -1.27, "r²SCAN+rVV10": -1.47, "optB88-vdW": -1.31, "RPBE": -0.12, "range": "1.35 eV, 129% of their mean size (0.20 eV without RPBE)", "signs": "agree"}, "clean": {"rev-vdW-DF2": -1.05, "r²SCAN+rVV10": -1.29, "optB88-vdW": -1.0, "RPBE": 0.17}}, "rise_of_the_top_from_the_clean_face_eV": {"rev-vdW-DF2": -0.23, "r²SCAN+rVV10": -0.18, "optB88-vdW": -0.31, "RPBE": -0.29, "range": "0.13 eV, 51% of their mean size (0.13 eV without RPBE)", "signs": "agree"}, "rates": {"about": "By transition-state theory, at kT/h over the highest in free energy of the top and the two sides, with no tunnelling, diffusion or count of equivalent paths. Where two fragments meet, a constant is per site, and is to be multiplied by both coverages. The adsorbate's atoms vibrate harmonically on a rigid slab, with imaginary modes and those under 50 cm⁻¹ raised to that, which understates the entropy of what is loosely bound. They leave out the layer's own vibrations and the entropy of its arrangements. The products apart have no energy here, so no rise to them is counted.", "°C": [200, 300, 400], "forward": {"rev-vdW-DF2_zero_point_change_to_the_top_eV": -0.01, "rev-vdW-DF2_prefactor_over_the_top_at_300_°C_per_s": "1.3e+12", "log10_rate_constant_per_s": {"rev-vdW-DF2": [12.1, 12.1, 12.1], "r²SCAN+rVV10": [12.1, 12.1, 12.1], "optB88-vdW": [11.9, 11.9, 12.0], "RPBE": [12.2, 12.2, 12.2], "range": [0.3, 0.3, 0.2], "range_without_RPBE": [0.2, 0.2, 0.1]}}, "from_the_gas": {"about": "Of an ideal gas that is trapped at every collision, and then either leaves or takes this step, on 15 sites a nm².", "collisions_per_site_and_s_at_10_Pa": [9300.0, 8500.0, 7800.0], "log10_chance_per_collision": {"rev-vdW-DF2": [0.0, 0.0, 0.0], "r²SCAN+rVV10": [0.0, 0.0, 0.0], "optB88-vdW": [0.0, 0.0, 0.0], "RPBE": [-5.1, -5.1, -5.2], "range": [5.1, 5.1, 5.2], "range_without_RPBE": [0.0, 0.0, 0.0]}}}, "in_rev-vdW-DF2": {"apart": {"SiH3N(CH3)2*": "N to 1 Pt", "H*": "H to 2 Pt"}, "along_the_path": {"before": {"eV_against_the_top_on_the_structures_mesh": -0.01, "parting_Si10–H13_Å": 1.51, "bonded": "N to 1 Pt"}, "top": {"eV_against_the_top_on_the_structures_mesh": 0.0, "parting_Si10–H13_Å": 1.56, "bonded": "N to 1 Pt; Si to 1 Pt; H to 1 Pt"}, "after": {"eV_against_the_top_on_the_structures_mesh": -0.5, "parting_Si10–H13_Å": 2.41, "bonded": "N to 1 Pt; Si to 2 Pt; H to 1 Pt"}}, "at_the_top": {"bonds_to_the_slab_Å": {"N5–Pt(l)": [2.18], "Si10–Pt(l)": [2.8], "H13–Pt(l)": [1.86]}, "own_bonds_Å": {"C1–N5": 1.49, "N5–C6": 1.49, "N5–Si10": 1.81, "Si10–H11": 1.5, "Si10–H12": 1.48, "Si10–H13": 1.56}, "bader_charge_e": 0.28, "bader_charges_e": {"C1": 0.28, "N5": -1.29, "C6": 0.29, "Si10": 2.64}, "work_function_eV": {"the_layer_alone": 5.58, "with_it": 4.63}, "wavenumbers_cm-1": "48 60 72 119 187 204 260 268 284 332 342 423 563 619 674 782 888 896 998 1079 1107 1145 1164 1212 1386 1410 1420 1429 1438 1448 1649 2090 2178 2904 2909 2989 2996 3023 3033", "structure_Å": "C1 0.00 0.00 4.77; H2 0.60 -0.64 4.10; H3 0.33 -0.14 5.82; H4 -1.06 -0.29 4.68; N5 0.15 1.43 4.37; C6 -0.69 2.29 5.25; H7 -1.75 2.02 5.12; H8 -0.41 2.14 6.31; H9 -0.56 3.34 4.97; Si10 1.89 1.91 4.42; H11 2.22 2.03 5.89; H12 2.70 0.83 3.82; H13 2.11 3.38 3.92; Pt(l) -0.49 1.80 2.32; Pt(l) 1.64 3.49 2.12"}}, "notes": ["SiH3N(CH3)2* is taken as it lands from the gas, with no full bond from its Si to the slab. A form with one may be much lower, and may be the one in which it lands on another face.", "The two faces' tops are bound in unlike ways, so their difference includes a change of path."], "doubts": ["Some of these results are doubtful; see the notes after them."], "notes_on_the_results": {"doubts": ["In rev-vdW-DF2 1 of 4 starts of SiH3N(CH3)2* didn't stay as they were. The lowest of those became SiH2N(CH3)2* + H*, 0.98 eV below the given state, which may be short-lived.", "On PET-MAD 92 of 112 starts of SiH3N(CH3)2* broke up, so it may split as it lands. Its state is only the lowest that stayed whole.", "On a rigid slab the saddle has no imaginary mode, so its lowest one is left out of the rates."]}, "run_times": ["a search for a fragment's layers with the learned potential PET-MAD (128 atoms): 9,086 s on 16 vCPUs (AMD EPYC).", "anneals by molecular dynamics, and relaxations with a learned potential, and not DFT (124 atoms): 121 s on one shared H100.", "relaxations with a learned potential, and not DFT (124 atoms): 1 s on one shared H100.", "rev-vdW-DF2 relaxation of a slab in our DFT code, 5 runs (124 atoms): 136 to 484 s each on 16 vCPUs (AMD EPYC).", "rev-vdW-DF2 single point on a slab in our DFT code, with a search for lower electronic states, 4 runs (124 to 137 atoms): 82 to 1,051 s each on 16 vCPUs (AMD EPYC, Intel Xeon).", "a search for a fragment's poses with the learned potential PET-MAD (137 atoms): 1,685 s on 16 vCPUs (Intel Xeon).", "a search for a step's saddles with the learned potential PET-MAD (137 atoms): 1,894 s on 16 vCPUs (AMD EPYC).", "rev-vdW-DF2 search for a saddle and its ends in our DFT code, with the learned potential PET-MAD choosing the steps (137 atoms): 1,513 s on 16 vCPUs (AMD EPYC).", "r²SCAN+rVV10 single point on a slab in our DFT code, with a search for lower electronic states, 2 runs (124 to 137 atoms): 625 to 641 s each on 16 vCPUs (Intel Xeon).", "optB88-vdW single point on a slab in our DFT code, with a search for lower electronic states, 2 runs (124 to 137 atoms): 67 to 150 s each on 16 vCPUs (AMD EPYC, Intel Xeon).", "RPBE single point on a slab in our DFT code, with a search for lower electronic states, 2 runs (124 to 137 atoms): 52 to 66 s each on 16 vCPUs (AMD EPYC, Intel Xeon).", "rev-vdW-DF2 force constants of an adsorbate by finite differences in our DFT code, 3 runs (137 atoms): 1,025 to 2,262 s each on 16 vCPUs (Intel Xeon)."]}